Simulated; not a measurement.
{"material": "amorphous C₈₀H₂₀ at 2.796 g/cm³", "nominal_atomic_percent": {"C": 80.0, "H": 20.0}, "how_its_cells_were_made": "Learned potentials (NEPs) cooled 6 melts of about 117 atoms (starting temperature 4000 K) at 8.8 to 140 K/ps, at the stated density. Of several coolings of each, the amorphous one of lowest energy was annealed by the learned potential PET-MAD. The amorphous ones were 6 from NEP89. VASP, in r²SCAN+rVV10 without spin, then relaxed each glass's atoms at 0 K. Springs hindered gas molecules from forming while it was hot. The density is an input. So fast a quench leaves far more dangling bonds than a real film has, and the composition may really crystallise or unmix.", "cells": 6, "density": {"method": "It's an input.", "g_per_cm3": 2.8}, "pressure": {"method": "The static pressure at that density, in r²SCAN+rVV10 by our DFT code.", "known_error": "It was within 1.5 GPa of VASP's in 19 films. It depends on the quench, and isn't a prediction of a deposited film's stress.", "caution": "Some of these results are doubtful; see the notes after them.", "gpa": 16.6, "notes_on_the_results": {"caution": ["At this density the quenched network is strongly compressed, so the values below aren't those of a film that is free of stress."]}}, "thermal_conductivity": {"method": "Calculated by the harmonic theory of Allen and Feldman, in r²SCAN+rVV10 without spin, by our plane-wave PAW DFT code. That relaxed each cell's atoms again at its volume, to 0.003 eV/Å, and found its force constants by perturbation theory, at 500 eV and the k-point (¼, ¼, ¼). They were interpolated to 4×4×4 wavevectors, with the long-ranged forces of the Born charges. Those forces are left out in cells 1, 2, 3, 4 and 6, and the levels there are smeared by 0.05 eV. A mode's diffusivity sums its couplings to the others by the heat flux, and we gave that sum's delta function a Gaussian's standard deviation of 2.8 to 3 meV, which is four spacings of the lower half of the modes. The modes have Bose–Einstein statistics, and the structure is frozen at every temperature. Anharmonicity, the long free paths of sound waves, any electrons' heat and a film's interfaces are left out.", "known_error": "It failed its check, and can read far too low. For 17 films of silicon nitride, silicon and carbon at room temperature, it gave a median 0.7 of the measured value, and 0.4 to 1.0 for eight in ten. It told them apart no better than one constant does. Hydrogenated silicon came out at a third of the measured value, and a bulk diamond-like carbon at under a tenth. Three carbon films read 0.8 to 1.5 at room temperature, and 0.4 to 0.9 at 100 K.", "numerical_tests": "In tests on ten networks' cells, more k-points moved the value at 300 K by 1% or less, and the Born charges' forces by up to 3%. Twice the atoms raised silicon's by 11%. VASP's force constants, with our own sum, agreed within about 1% in one cell.", "cautions": ["Some of these results are doubtful; see the notes after them."], "at_300_k_w_per_m_k": 1.96, "its_standard_error_over_the_cells": 0.02, "by_cell_at_300_k_w_per_m_k": {"1": 1.93, "2": 1.97, "3": 1.97, "4": 1.88, "5": 2.05, "6": 1.96}, "thermal_diffusivity_at_300_k_mm2_per_s": 1.0, "by_temperature_w_per_m_k": {"100 K": 0.437, "150 K": 0.837, "200 K": 1.25, "250 K": 1.63, "300 K": 1.96, "400 K": 2.47, "500 K": 2.82, "600 K": 3.05}, "notes_on_the_results": {"cautions": ["In every cell, halving or doubling the Gaussian changes the value at 300 K by 13 to 15%.", "In every cell, halving or doubling the Gaussian changes the value at 100 K by 40 to 46%.", "Cell 3: Its response to a field was very uneven, or off by over 10% by the program's estimate, so it was run again without the field."]}}, "minimum_thermal_conductivity": {"method": "Cahill and Pohl's formula, for comparison, with the speeds of sound from Voigt's averages of VASP's r²SCAN+rVV10 elastic constants. For those a learned potential proposed how the ions follow a strain.", "known_error": "For 17 films, the value at 300 K was a median 0.75 of the measured one, and 0.55 to 1.5 for eight in ten. It told them apart no better than one constant does.", "longitudinal_and_transverse_speeds_km_per_s": [14.8, 8.98], "at_300_k_w_per_m_k": 1.9, "at_high_temperature_w_per_m_k": 5.6}, "thermodynamics": {"method": "Our harmonic sums over the same r²SCAN+rVV10 modes of our DFT code, at constant volume.", "known_error": "They weren't checked against measurements. They leave out anharmonicity, expansion, the glass transition and the configurational entropy.", "heat_capacity_j_per_g_k": {"100 K": 0.0679, "150 K": 0.185, "200 K": 0.341, "250 K": 0.518, "300 K": 0.7, "400 K": 1.04, "500 K": 1.33, "600 K": 1.55}, "vibrational_entropy_at_300_k_j_per_k_and_mole_of_atoms": 3.44, "zero_point_energy_mev_per_atom": 206.0}, "vibrations": {"method": "Our sums over the same harmonic r²SCAN+rVV10 modes and Allen–Feldman diffusivities of our DFT code, with the cells pooled. A participation ratio is 1 where all atoms share a mode's energy equally.", "known_error": "They weren't checked against measurements. In four cells of various glasses, VASP's wavenumbers agreed within about 5 cm⁻¹ (root mean square). So small a cell describes the lowest band poorly, and overstates a localised mode's participation ratio.", "columns": ["per cent of the modes", "their mean diffusivity in mm²/s", "per cent of the conductivity at 300 K", "their mean participation ratio at Γ", "per cent of the infrared intensity at Γ, by the Born charges of cell 5"], "by_wavenumber_per_cm": {"0 to 200": [0.8, 5.098, 13.9, 0.15, 0.0], "200 to 400": [6.4, 1.548, 30.0, 0.4, 1.5], "400 to 600": [12.2, 0.963, 26.8, 0.45, 7.3], "600 to 800": [14.6, 0.799, 18.0, 0.46, 12.4], "800 to 1000": [13.9, 0.586, 7.7, 0.41, 12.4], "1000 to 1200": [16.2, 0.309, 2.7, 0.36, 14.2], "1200 to 1400": [18.3, 0.135, 0.7, 0.27, 21.7], "1400 to 1600": [8.3, 0.047, 0.1, 0.09, 11.5], "1600 to 1800": [2.7, 0.015, 0.0, 0.03, 4.6], "1800 to 2000": [0.1, 0.001, 0.0, 0.02, 0.0], "2800 to 3000": [0.8, 0.004, 0.0, 0.01, 0.8], "3000 to 3200": [3.0, 0.002, 0.0, 0.01, 9.7], "3200 to 3400": [2.5, 0.002, 0.0, 0.01, 4.0], "3400 to 3600": [0.3, 0.001, 0.0, 0.01, 0.0]}}, "run_times": ["r²SCAN+rVV10 relaxation, perturbation theory and Allen–Feldman sums in our DFT code, 5 runs (113 to 119 atoms): 297 to 393 s each on 16 vCPUs (AMD EPYC).", "r²SCAN+rVV10 relaxation, perturbation theory with a field and Allen–Feldman sums in our DFT code, 2 runs (113 to 119 atoms): 452 to 473 s each on 16 vCPUs (AMD EPYC)."]}